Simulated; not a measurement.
{"stack_from_the_bottom_up": "Ru(0001) | about 3 O atoms per nm² | NiAl(110)", "subject": "The electrical resistance and the adhesion of a join that holds foreign atoms, such as an etch, a precursor or the air leaves, as at the floor of a via in a chip's wiring.", "series": ["Ru(0001) | about 3 O atoms per nm² | another conductor (what changes is that conductor, and with it the match of the lattices)", "NiAl(110) | about 3 O atoms per nm² | another conductor (what changes is that conductor, and with it the match of the lattices)", "O between Ru(0001) and NiAl(110) (what changes is its amount)"], "method": {"structure": "Plane-wave PAW r²SCAN in our DFT code, at 0 K, with a smooth cutoff centred on 540 eV and no spin–orbit coupling. The slab has 135 atoms and 82 Å², with vacuum beyond it and a dipole correction. Its crystals share one plane lattice, at which each bulk was relaxed along the normal. Each lead's outer planes keep that bulk's spacing, and the upper ones move as one block. The rest was relaxed with 10 k-points in the plane and 0.2 eV of Gaussian smearing, without spin.", "search": "The learned potentials PET-MAD-XS and PET-MAD proposed forms, in 2,115 relaxations and short anneals. Those varied each crystal's translation and twin, the foreign atoms' places, those of a compound's unlike atoms, and the number of each lead's atoms at its face (by whole formula units), which come from or go to its bulk. The first, independent searches ended 0.00, 0.04, 0.04 and 0.06 J/m² over PET-MAD's lowest, and others went on from their forms, so a lower one may well exist. r²SCAN relaxed 14 forms, and the lowest that kept both leads' crystals whole is given. The faces, their orientation and the repeat were chosen, and the foreign atoms were kept at the join and from forming a gas's molecules, so their loss wasn't tried.", "resistance": "Landauer transmission at zero bias between two semi-infinite perfect crystals, from plane-wave PAW DFT in our DFT code, in r²SCAN, PBEsol and LAK (the meta-GGA of Lebeda, Aschebrock and Kümmel), all on one structure. The junction's potential comes from a slab of 270 atoms, with about 15 Å or more of each crystal, k-points that span 38 Å or more, a Gaussian smearing of 0.1 eV and no search for lower electronic states. Each crystal's potential comes from a bulk run of its own. The plane waves fade out smoothly around 540 eV in r²SCAN, 510 eV in PBEsol and 570 eV in LAK. The conductance per area, G, is averaged over the electrons' energies at 300 K, with the atoms at rest, and is summed over 58 inequivalent k-points in r²SCAN, on a fixed mesh of 14×8. With G₁ and G₂ the perfect crystals' ballistic conductances, the specific resistance is 1/G − (1/G₁ + 1/G₂)/2, a formula that takes the arriving electrons' directions to be randomised. 1 fΩ m² is 10⁻¹⁵ Ω m².", "adhesion": "The work of separation is the least that was found for a cut at the join, with the foreign atoms free to take any place on either face, so a fast crack may need more. The leads' atoms only relax after each such move, though that can rebuild a face. None comes from or goes to the bulk on parting, so the faces keep any vacancies of the join. The potentials relaxed 701 partings, and r²SCAN their best 6. Those came from two independent searches, whose works differed by 0.04 J/m² (1.5%). They tried other places for the foreign atoms only in cuts that ran among them or within about a plane of the nearest, though then from any depth, and only relaxed the other cuts. Each half keeps the stack's plane lattice, and was shaken and relaxed by r²SCAN, with no other search for reconstructions. The energies are single points with 22 k-points and 0.15 eV of smearing, extrapolated to none, each with a search for lower electronic states, which tries other magnetic orders in r²SCAN only. PBEsol and RPBE use r²SCAN's structures, scaled evenly to their own mean volume of the two leads."}, "checks_and_errors": {"resistance": "This method missed its lab check. On sharp joins of 27 pairs of elemental metals, the main method differed from the resistances measured in cold, mostly sputtered multilayers by a factor of 1.8 on average, with 16 too high, and several off by over threefold. A magnet counted by a quarter of the sum of its two spins' resistances. Without the 4 pairs that mix most in those samples the mean factor was 1.6. Where two pairs' measurements differ by over 75%, it ordered them rightly 83% of the time. Through a layer of h-BN it was many orders of magnitude under the one measurement, whose transferred sheet may not have been in clean contact. We found no usable measurement for a conducting liner, a residue or a compound's join. As a second code, SIESTA with TBtrans repeated 88 of our smaller junctions in PBEsol, on the same structures and by the same formula. Of those, 53 had a liner or residue, and 81 were drawn at random. It gave no result on 2 more. It hadn't finished 2 more. Our DFT code's whole resistance differed from SIESTA's by a median 1.9%, and by at most 17%.", "adhesion": "Works of adhesion missed our lab check, on 12 similar pairs, nearly all with Cu. Clean cells at 0 K differed from the measurements, most of which were made hot, by 99% of their size on average (10 too high).", "our_tests_of_these_stacks": "In 12 stacks, longer leads with refined k-points moved the resistance by under 4%, but by 9% through graphene. In eight, denser k-points moved the work by under 1%. The structure is far less sure. Nearly tied forms have differed twofold in resistance. In ten such joins a repeat of 1.6 to 2 times the area, with nearly the same amount, changed the resistance by a median 11% and by up to 33%. It changed the work by a median 11% and by up to 43%, except that the weakest join's doubled. Those changes include any misses of the searches. In 12 drawn at random, a search of twice the effort from another seed ended over 0.01 J/m² lower twice and higher twice, by up to 0.09 J/m² (about 4% of a typical work). ", "limits": "A join with foreign atoms is in the lowest form that was found with the conductors' faces free to rearrange, and not as a process would leave it. Leads of one conductor are aligned or twinned, so their clean join has no ordinary grain boundary and little or no resistance, whereas two conductors' has its own. The repeat is too small for wide islands. Semilocal functionals can make an oxide or a halide conduct too well."}, "layers_in_r²SCAN": {"lower Ru": {"crystal": "hcp", "surface_cells": 13, "principal_strains_in_the_plane_percent": [0.4, -1.1], "strain_along_the_normal_percent": 0.2}, "O": {"atoms": {"O": 2}, "atoms_per_nm2": 2.4, "range_of_their_heights_A": 0.04}, "upper NiAl": {"crystal": "CsCl type", "surface_cells": 7, "principal_strains_in_the_plane_percent": [1.1, -0.4], "strain_along_the_normal_percent": -0.4, "least_angle_between_its_closest_rows_and_those_of_the_crystal_below_deg": 0}, "atoms_added_to_the_lower_and_the_upper_lead's_perfect_face": [0, -2]}, "resistance": {"by_method": {"r²SCAN": {"specific_resistance_fOhm_m2": 1.34, "conductance_per_fOhm_m2": 0.4718, "perfect_crystal's_ballistic_conductance_per_fOhm_m2": {"lower Ru": 1.69, "upper NiAl": 1.03}, "percent_of_channels_reflected": {"lower Ru": 72.1, "upper NiAl": 54.1}, "percent_that_must_reflect_for_want_of_a_channel_at_the_same_wavevector_of_this_cell": {"lower Ru": 39.0, "upper NiAl": 0.0}, "change_in_the_resistance_on_every_other_k_point_percent": 0.7}, "PBEsol": {"specific_resistance_fOhm_m2": 1.32, "conductance_per_fOhm_m2": 0.4762, "perfect_crystal's_ballistic_conductance_per_fOhm_m2": {"lower Ru": 1.68, "upper NiAl": 1.03}, "percent_of_channels_reflected": {"lower Ru": 71.7, "upper NiAl": 53.9}, "percent_that_must_reflect_for_want_of_a_channel_at_the_same_wavevector_of_this_cell": {"lower Ru": 39.0, "upper NiAl": 0.0}, "change_in_the_resistance_on_every_other_k_point_percent": 0.8}, "LAK": {"specific_resistance_fOhm_m2": 1.36, "conductance_per_fOhm_m2": 0.4667, "perfect_crystal's_ballistic_conductance_per_fOhm_m2": {"lower Ru": 1.7, "upper NiAl": 1.02}, "percent_of_channels_reflected": {"lower Ru": 72.5, "upper NiAl": 54.4}, "percent_that_must_reflect_for_want_of_a_channel_at_the_same_wavevector_of_this_cell": {"lower Ru": 40.0, "upper NiAl": 0.0}, "change_in_the_resistance_on_every_other_k_point_percent": 0.4}}, "range_across_methods_as_percent_of_their_mean": 3.0, "what_it_adds_to_a_via_of_10_by_10_nm_in_r²SCAN_ohm": 13.4}, "adhesion": {"the weakest cut": {"work_of_separation_J_m2": {"r²SCAN": 3.02, "PBEsol": 3.11, "RPBE": 2.35}, "O_atoms_on_each_half": {"lower": 2, "upper": 0}, "outer_layers_of_each_relaxed_half_ending_at_its_face": {"lower": "13 Ru / 6 Al + 6 Ni / 2 O", "upper": "7 Al + 7 Ni / 7 Al + 7 Ni / 7 Al + 7 Ni"}, "work_functions_of_the_parted_faces_in_r²SCAN_eV": {"lower half": 4.8, "upper half": 4.82}}}, "other_low_forms": [{"r²SCAN_energy_over_the_given_form_J_m2": 0.004, "r²SCAN_specific_resistance_fOhm_m2": 1.34}, {"r²SCAN_energy_over_the_given_form_J_m2": 0.057, "r²SCAN_specific_resistance_fOhm_m2": 1.32, "spin": "Unlike the given form's, its transmission has moments of up to 0.3 μB."}], "with_copper_for_comparison": {"Cu(111) | about 3 O atoms per nm² | Cu(111)": {"specific_resistance_fOhm_m2": {"r²SCAN": 0.345, "PBEsol": 0.337, "LAK": 0.352}, "work_of_separation_J_m2": {"r²SCAN": 2.54, "PBEsol": 2.65, "RPBE": 1.66}}}, "bonds_and_charges_in_r²SCAN": {"O": {"its_atoms": {"O": {"atoms": 2, "mean_bader_charge_e": -1.77}}, "their_neighbours": {"O-O": {"shortest_A": 2.65}, "O-Al": {"shortest_A": 1.79, "within_2.24_A": {"for_each_atom": 3.5, "mean_A": 1.89}}, "O-Ni": {"shortest_A": 2.97}, "O-Ru": {"shortest_A": 2.34, "within_2.53_A": {"for_each_atom": 1.0, "mean_A": 2.35}}}, "the_leads'_atoms_that_it_touches_beyond_that_range": {"Ru": {"atoms": 2, "mean_bader_charge_e": 0.01}, "Al": {"atoms": 6, "mean_bader_charge_e": 2.05}}}, "the leads' deeper relaxed planes": {"lower Ru": {"Ru": {"atoms": 26, "mean_bader_charge_e": 0.01}}, "upper NiAl": {"Ni": {"atoms": 14, "mean_bader_charge_e": -1.88}, "Al": {"atoms": 12, "mean_bader_charge_e": 1.93}}}, "net_bader_charge_e_per_nm2": {"O": -4.3}}, "notes": ["From the bottom up, the repeat's layers of atoms around the O are 13 Ru / 6 Al + 6 Ni + 2 O / 7 Al + 7 Ni / 7 Al + 7 Ni, with 2.2, 2.1 and 2.0 Å between their mean heights. The plane there that the fewest bonds between the leads' atoms cross has 83% as many as in the lower crystal, counting a bond as fading from 2.72 to 3.03 Å.", "On parting, 1 Al of the leads moved by over 1 Å (up to 1.8), and the work includes whatever that rebuilding gains.", "r²SCAN found moments of up to 0.3 μB in the lower half, counting the slab's far faces. The other methods' single points lost them, so those moments may be an artefact of r²SCAN."], "structure": {"about": "The relaxed slab. Its first 26 atoms and its next 28 are perfect crystal, which the lower and the upper lead continue.", "cell_A": [[7.0849, 0.0, 0.0], [2.4468, 11.5407, 0.0], [0.0, 0.0, 32.0]], "atoms_A": [["Ru", 0.003, 0.0, 8.635], ["Ru", 6.562, 2.663, 8.635], ["Ru", 6.037, 5.327, 8.635], ["Ru", 5.512, 7.99, 8.635], ["Ru", 4.986, 10.653, 8.635], ["Ru", 2.014, 1.776, 8.635], ["Ru", 1.489, 4.439, 8.635], ["Ru", 8.048, 7.102, 8.635], ["Ru", 7.523, 9.765, 8.635], ["Ru", 4.551, 0.888, 8.635], ["Ru", 4.026, 3.551, 8.635], ["Ru", 3.5, 6.214, 8.635], ["Ru", 2.975, 8.878, 8.635], ["Ru", 3.465, 10.357, 6.5], ["Ru", 0.493, 1.479, 6.5], ["Ru", 7.052, 4.143, 6.5], ["Ru", 6.527, 6.806, 6.5], ["Ru", 6.002, 9.469, 6.5], ["Ru", 3.029, 0.592, 6.5], ["Ru", 2.504, 3.255, 6.5], ["Ru", 1.979, 5.918, 6.5], ["Ru", 8.538, 8.581, 6.5], ["Ru", 8.013, 11.245, 6.5], ["Ru", 5.041, 2.367, 6.5], ["Ru", 4.515, 5.03, 6.5], ["Ru", 3.99, 7.694, 6.5], ["Ni", 1.765, 8.166, 23.258], ["Ni", 6.513, 11.464, 23.258], ["Ni", 1.729, 3.22, 23.258], ["Ni", 6.476, 6.517, 23.258], ["Ni", 4.139, 9.815, 23.258], ["Ni", 6.44, 1.571, 23.258], ["Ni", 4.103, 4.869, 23.258], ["Al", 8.868, 10.639, 23.258], ["Al", 4.084, 2.396, 23.258], ["Al", 1.747, 5.693, 23.258], ["Al", 6.495, 8.99, 23.258], ["Al", 1.71, 0.747, 23.258], ["Al", 6.458, 4.044, 23.258], ["Al", 4.121, 7.342, 23.258], ["Ni", 7.681, 9.815, 25.275], ["Ni", 2.897, 1.571, 25.275], ["Ni", 7.645, 4.869, 25.275], ["Ni", 5.308, 8.166, 25.275], ["Ni", 2.97, 11.464, 25.275], ["Ni", 5.271, 3.22, 25.275], ["Ni", 2.934, 6.517, 25.275], ["Al", 5.253, 0.747, 25.275], ["Al", 2.916, 4.044, 25.275], ["Al", 7.663, 7.342, 25.275], ["Al", 5.326, 10.639, 25.275], ["Al", 0.542, 2.396, 25.275], ["Al", 5.289, 5.693, 25.275], ["Al", 2.952, 8.99, 25.275], ["Ru", 3.472, 10.385, 15.018], ["Ru", 0.545, 1.442, 14.992], ["Ru", 7.003, 4.166, 14.982], ["Ru", 6.448, 6.814, 15.046], ["Ru", 6.023, 9.456, 15.035], ["Ru", 3.062, 0.615, 15.001], ["Ru", 2.512, 3.234, 14.953], ["Ru", 1.979, 5.95, 15.009], ["Ru", 8.529, 8.601, 15.051], ["Ru", 8.046, 11.248, 15.053], ["Ru", 5.017, 2.364, 14.984], ["Ru", 4.461, 4.998, 14.963], ["Ru", 3.99, 7.674, 15.034], ["Ru", -0.006, -0.008, 12.908], ["Ru", 6.565, 2.659, 12.925], ["Ru", 6.013, 5.335, 12.921], ["Ru", 5.497, 7.997, 12.91], ["Ru", 4.996, 10.647, 12.933], ["Ru", 2.015, 1.767, 12.875], ["Ru", 1.478, 4.447, 12.932], ["Ru", 8.024, 7.111, 12.949], ["Ru", 7.521, 9.779, 12.917], ["Ru", 4.569, 0.874, 12.901], ["Ru", 4.018, 3.548, 12.857], ["Ru", 3.483, 6.224, 12.924], ["Ru", 2.969, 8.872, 12.947], ["Ru", 3.466, 10.355, 10.775], ["Ru", 0.488, 1.477, 10.77], ["Ru", 7.049, 4.148, 10.769], ["Ru", 6.521, 6.808, 10.78], ["Ru", 5.998, 9.472, 10.775], ["Ru", 3.033, 0.584, 10.766], ["Ru", 2.491, 3.26, 10.763], ["Ru", 1.967, 5.927, 10.779], ["Ru", 8.537, 8.581, 10.785], ["Ru", 8.013, 11.242, 10.773], ["Ru", 5.046, 2.363, 10.765], ["Ru", 4.509, 5.04, 10.766], ["Ru", 3.981, 7.7, 10.785], ["Ni", 3.993, 3.462, 17.037], ["Ni", 2.692, 11.526, 17.215], ["Ni", 2.165, 1.743, 17.108], ["Ni", 5.395, 8.128, 17.232], ["Ni", 7.626, 9.875, 17.221], ["Ni", 4.655, 0.878, 17.141], ["Al", 2.957, 8.979, 17.151], ["Al", 5.382, 5.597, 17.206], ["Al", 5.194, 10.737, 17.153], ["Al", 1.669, 4.156, 17.104], ["Al", 7.73, 7.37, 17.198], ["Al", 6.535, 2.32, 17.06], ["Ni", 4.169, 4.851, 19.296], ["Ni", 8.828, 8.281, 19.302], ["Ni", 6.438, 11.399, 19.274], ["Ni", 1.85, 3.228, 19.337], ["Ni", 6.398, 6.585, 19.314], ["Ni", 4.087, 9.821, 19.189], ["Ni", 6.429, 1.541, 19.318], ["Al", 4.105, 7.358, 19.181], ["Al", 8.789, 10.679, 19.216], ["Al", 4.099, 2.332, 19.119], ["Al", 1.821, 5.779, 19.218], ["Al", 6.459, 9.001, 19.234], ["Al", 1.653, 0.754, 19.217], ["Al", 6.505, 4.05, 19.22], ["Ni", 2.96, 6.539, 21.213], ["Ni", 7.668, 9.812, 21.264], ["Ni", 2.905, 1.566, 21.229], ["Ni", 7.677, 4.89, 21.174], ["Ni", 5.289, 8.161, 21.27], ["Ni", 2.941, 11.472, 21.246], ["Ni", 5.282, 3.183, 21.215], ["Al", 2.953, 9.012, 21.258], ["Al", 5.224, 0.732, 21.256], ["Al", 2.95, 4.051, 21.271], ["Al", 7.659, 7.353, 21.255], ["Al", 5.292, 10.633, 21.244], ["Al", 0.558, 2.404, 21.246], ["Al", 5.298, 5.682, 21.267], ["O", 1.74, 5.924, 17.362], ["O", 6.876, 4.133, 17.317]]}, "run_times": ["r²SCAN relaxation of a bulk crystal, in our DFT code, 2 runs (2 atoms): 10 to 13 s each on 8 vCPUs (AMD EPYC).", "r²SCAN relaxation of the bulk crystals on their common plane lattice, in our DFT code (2 atoms): 150 s on 16 vCPUs (Intel Xeon).", "search for the stack's forms with the learned potentials PET-MAD-XS and PET-MAD, 7 runs (135 atoms): 1,192 to 5,141 s each on 16 vCPUs (AMD EPYC, Intel Xeon).", "r²SCAN relaxation of the stack, in our DFT code, 14 runs (133 to 137 atoms): 249 to 1,405 s each on 16 vCPUs (AMD EPYC, Intel Xeon).", "r²SCAN single point of a strained bulk crystal, in our DFT code, 2 runs (2 atoms): 56 to 154 s each on 16 vCPUs (Intel Xeon).", "r²SCAN single point, in our DFT code, 3 runs (135 atoms): 1,981 to 7,049 s each on 32 vCPUs (Intel Xeon).", "search for the weakest cut with the learned potentials PET-MAD-XS and PET-MAD, 2 runs (135 atoms): 276 to 321 s each on 16 vCPUs (AMD EPYC).", "r²SCAN relaxation of one of the parted halves, in our DFT code, 12 runs (55 to 80 atoms): 70 to 743 s each on 16 vCPUs (AMD EPYC, Intel Xeon).", "r²SCAN single point, in our DFT code, 2 runs (56 to 79 atoms): 988 to 3,528 s each on 16 vCPUs (Intel Xeon).", "PBEsol relaxation of a bulk crystal, in our DFT code (2 atoms): 8 s on 16 vCPUs (AMD EPYC).", "PBEsol relaxation of a bulk crystal, in our DFT code (2 atoms): 11 s on 8 vCPUs (AMD EPYC).", "PBEsol single point, in our DFT code, 2 runs (79 to 135 atoms): 19 to 38 s each on one H100.", "RPBE relaxation of a bulk crystal, in our DFT code (2 atoms): 6 s on 16 vCPUs (AMD EPYC).", "RPBE relaxation of a bulk crystal, in our DFT code (2 atoms): 12 s on 8 vCPUs (AMD EPYC).", "RPBE single point, in our DFT code, 2 runs (79 to 135 atoms): 22 to 46 s each on one H100.", "PBEsol single point, in our DFT code (56 atoms): 412 s on 16 vCPUs (AMD EPYC).", "RPBE single point, in our DFT code (56 atoms): 388 s on 16 vCPUs (Intel Xeon).", "r²SCAN transmission in our DFT code, 3 runs (270 atoms): 161 to 383 s each on one H100.", "PBEsol transmission in our DFT code (270 atoms): 159 s on one H100.", "LAK transmission in our DFT code (270 atoms): 181 s on one H100."]}